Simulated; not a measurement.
{"formula": "Sc2Rh5Sn", "space_group": "Pbam", "property": "Bader charges", "method": {"name": "r²SCAN, with Bader's analysis of the density", "program": "our DFT code", "known_error": "In our tests on over 100 crystals, our DFT code's and VASP's mean charges of an element differed by 0.01 e in the median, and by about 0.3 e at most, in perchlorates, where our DFT code's match a calculation with all the electrons."}, "notes": ["Sites are numbered by element in the order of the structure's list, and are given only where an element's atoms differ by 0.05 e or more.", "A Bader charge is not an oxidation state: in a salt it's usually smaller, and in an alloy it also counts how the atoms share the space.", "Our own script averages the atoms' charges, and gives any maximum of the density on a bond between two like atoms of a non-metal or metalloid to those atoms.", "Electrons between the atoms, as in an electride, count as an atom's unless the density has a maximum there.", "The values leave out spin–orbit coupling."], "structure": {"cell": {"a": 5.506, "b": 10.938, "c": 4.139}, "sites": [["Sc", "4g", 0.1858, 0.1401, 0], ["Rh", "2b", 0, 0, 0.5], ["Rh", "4g", 0.2018, 0.3845, 0], ["Rh", "4h", 0.059, 0.7522, 0.5], ["Sn", "2d", 0, 0.5, 0.5]], "relaxed_in": "r²SCAN", "starting_structure": "a calculated one from the Alexandria database"}, "values": {"mean_charges_e": {"Sc": 1.6, "Rh": -0.73, "Sn": 0.43}, "charges_of_unlike_sites_e": {"Rh1": -0.73, "Rh2": -0.8, "Rh3": -0.65}, "mean_basin_volumes_Å3": {"Sc": 9.5, "Rh": 17.8, "Sn": 16.4}}, "ground_state": {"method": "r²SCAN", "program": "our DFT code", "energy_above_hull_meV_per_atom": 0, "magnetic_order": "none"}, "run_times": {"this_property": ["Our DFT code, r²SCAN single point with Bader charges (16 atoms, 378 k-points): 20 s on 16 vCPUs (AMD EPYC)."]}}